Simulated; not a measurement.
{"formula": "Re4O9Cl8", "space_group": "P-1", "property": "orbital make-up of the electronic states", "method": {"name": "r²SCAN+rVV10, with Löwdin's projections of the states", "program": "our DFT code", "known_error": "In our tests on 61 crystals, our DFT code and VASP agreed within 0.05 eV on a centre and 1 point on a share nine times in ten, but another choice of orbitals often changes a share by 10 to 60% of itself, and typically moves a centre by 0.1 eV, or by 0.3 for an early metal's d and 0.7 for a metal's p."}, "notes": ["Our DFT code projects the states on free atoms' orbitals, made orthogonal by Löwdin's method, and our own script averages over energy, so counts and shares are approximate.", "A shell's centre is the mean energy of the middle 80% of its filled states, over all its element's atoms, and its marks are the means around their 10% and 90% points. Its count includes its share of the bonds, so a formally empty shell has one too.", "What a shell has below the lowest energy that is counted, as in the 2s bands of N, O and F, is left out, so its count can be short.", "Energies are from the valence-band top, and states are counted down to −12 eV. A shell may have gaps between its marks, so its centre is a mean and needn't be a level. Weight in a distant band can pull a mark far out, and the centre too.", "The shares of the highest filled and the lowest empty state are means over any states that are degenerate with them. Those within 0.3 eV can differ, since a flatter band nearby can outweigh that state.", "The rest of the states lies in shells that aren't named, such as most elements' outer s, or in no orbital, as between the atoms. Most metals' empty p shells aren't projected on, so their neighbours' counts and shares take in part of that weight.", "These states are calculated without spin–orbit coupling, which would split Re 5d."], "caution": "The crystal's structure or ground state is in some doubt; see the notes after the results.", "structure": {"cell": {"a": 5.892, "b": 6.015, "c": 12.574, "alpha": 76.68, "beta": 88.55, "gamma": 84.24}, "sites": [["Re", "2i", 0.1291, 0.6702, 0.3506], ["Re", "2i", 0.1521, 0.8961, 0.8886], ["O", "1a", 0, 0, 0], ["O", "2i", 0.1028, 0.7992, 0.2137], ["O", "2i", 0.1294, 0.4017, 0.598], ["O", "2i", 0.3086, 0.4289, 0.3638], ["O", "2i", 0.3319, 0.6879, 0.9582], ["Cl", "2i", 0.1581, 0.2934, 0.1334], ["Cl", "2i", 0.2514, 0.856, 0.7138], ["Cl", "2i", 0.2741, 0.901, 0.4375], ["Cl", "2i", 0.3701, 0.2027, 0.855]], "relaxed_in": "r²SCAN+rVV10", "starting_structure": "a calculated one from the Materials Project"}, "values": {"filled_shells": {"Re 5d": {"electrons_per_atom": 4.2, "centre_eV": -6.08, "lower_mark_eV": -7.4, "upper_mark_eV": -2.7}, "O 2p": {"electrons_per_atom": 4.5, "centre_eV": -4.87, "lower_mark_eV": -7.1, "upper_mark_eV": -2.8}, "Cl 3p": {"electrons_per_atom": 5.3, "centre_eV": -3.06, "lower_mark_eV": -5.6, "upper_mark_eV": -1.5}}, "shares_within_0.3_eV_of_the_valence_band_top_percent": {"Re 5d": 52, "Cl 3p": 46, "the rest": 1}, "shares_within_0.3_eV_of_the_conduction_band_bottom_percent": {"Re 5d": 57, "O 2p": 27, "Cl 3p": 13, "the rest": 3}, "shares_of_the_highest_filled_state_percent": {"Re 5d": 53, "Cl 3p": 45, "O 2p": 1, "the rest": 1}, "shares_of_the_lowest_empty_state_percent": {"Re 5d": 57, "O 2p": 21, "Cl 3p": 19, "the rest": 3}}, "ground_state": {"method": "r²SCAN+rVV10", "program": "our DFT code", "energy_above_hull_meV_per_atom": 15, "magnetic_order": "none"}, "notes_on_the_results": {"notes": ["The remaining notes are on the crystal's structure and ground state.", "In our tests on crystals of molecules, so narrow a gap in r²SCAN+rVV10 was typically 25 to 40% narrower than HSE06's."]}, "run_times": {"this_property": ["Our DFT code, r²SCAN+rVV10 single point with density of states (21 atoms, 75 k-points, 500-point k-mesh for the density of states): 80 s on 16 vCPUs (AMD EPYC)."]}}